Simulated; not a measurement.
{"material": "amorphous SiO₂/largely crystalline HfO₂ with an oxide layer of 50% Po and 50% Zr", "family": "dipole layers between amorphous silica and largely crystalline hafnia", "design": {"dopant": "Zr", "codopant": "Po", "share": 50}, "added_cations_1e14_per_cm2": {"Po": 3.63, "Zr": 3.63}, "method": "Learned potentials made this structure. NEP89 quenched the two films, and PET-MAD relaxed them, and then, with every mass set to 25 u, melted the middle of the stack at 5000 K, held it at 3200 K for 4.5 ps, cooled it to 1400 K in 9 ps and then to 100 K, and relaxed it. r²SCAN at 500 eV (PAW, Γ point, dipole correction) then relaxed it for up to 12 steps, towards 0.12 eV/Å. Atoms tagged 0 stayed where the potentials put them, and those tagged 2 moved as one body. The undoped stacks' and crystalline oxides' values were calculated beforehand in the DFT code, with the same PAW files. A threshold shift is the vacuum step of a blank, which is the same stack with a layer of HfO₂, less this stack's.", "check_against_measurements": "This method missed its check: for six elements, differences between mean shifts were 0.32 V off, where 0.25 was allowed and predicting no change gives 0.44. That supports a large change's direction, and not its size. The other quantities are unchecked. No measured shift was compared for Po. No measured shift was compared for Zr.", "limits": "There is no silicon channel, gate metal or fixed charge, and the layer was put at the interface by hand. The potentials have no explicit long-range electrostatics. PET-MAD's energies favour large dipoles more than r²SCAN's do, so it probably exaggerates differences between layers. The slab's free faces can set its gap. The melt's height is fixed by an assumed volume for each oxide, which the added thickness mostly repeats.", "note": "This is one small glass. Its step scatters from glass to glass by 0.6 to 1.2 V, depending on the layer, so only the mean of many is a prediction. A state's shares are as the DFT code divides it among the atoms, and another division would give other shares.", "zero_of_the_shifts": "The blank only adds HfO₂ to HfO₂, which should shift nothing, yet its vacuum step lies 0.26 ± 0.05 V from that of the stack with no layer, for an unknown cause. So the zero of these shifts is unsure by about that much, and those from the blank were mostly more negative than the measured ones.", "threshold_shift_of_all_cells_V": {"mean": -0.656, "standard_error": 0.065, "cells": 125, "mean_from_the_stack_with_no_layer": -0.385}, "r2SCAN": {"vacuum_step_hafnia_less_silica_eV": -1.272, "slab_gap_eV": 2.874, "highest_filled_state_shares": {"O": 0.96, "Si": 0.0, "Hf": 0.04, "Po": 0.0, "Zr": 0.0}, "lowest_empty_state_shares": {"O": 0.45, "Si": 0.01, "Hf": 0.01, "Po": 0.5, "Zr": 0.03}, "threshold_shift_V": -0.278, "largest_force_left_eV_per_angstrom": 0.491, "dopants": {"Po": {"effective_coordination_number": 3.39, "oxygen_bond_angstrom": 2.064, "share_of_its_oxygens_on_Si": 0.33, "share_of_its_oxygens_on_Hf": 0.25}, "Zr": {"effective_coordination_number": 5.26, "oxygen_bond_angstrom": 2.079, "share_of_its_oxygens_on_Si": 0.21, "share_of_its_oxygens_on_Hf": 0.53}}, "Si_O_Si_bridges": 42, "oxygens_on_one_Si": 12, "O_O_bonds": 0}, "structure_from_the_learned_potentials": {"cell_angstrom": [10.5, 10.5, 30.0], "elements": "O O Si O O O O O O O Si O O O Si Si O O Si Si O O Si Si O O Si O Si Si O Si Si Si Si Si O Si Si O Si O Si O O O O O Si O O O O O O Si O O O O O O O Si O O Si O O O O O Hf O O Hf O O O O O Hf Hf Hf O Hf O O O O Hf O O O Hf O O Hf Hf O O O O O O O Hf O O O Hf Hf Hf O O O O O O O O Hf O O O Hf Hf Hf O Hf O Hf O O Hf O O O O Hf Hf Hf O O O O Po O Zr Zr Po Po O O O O O O O O O Zr Po O O Zr O O", "tags": "010111010010110100001001011111000111000000000101000011110111110111111000211212212211112222212211112211211212211121122121221121121222211211221221111111111111111111111111", "positions_angstrom": [[8.918, 8.432, 8.654], [6.244, 3.24, 13.281], [9.775, 1.052, 7.42], [7.872, 10.052, 10.348], [9.954, 8.546, 11.071], [5.753, 0.389, 11.497], [4.837, 8.443, 8.252], [6.509, 3.115, 18.522], [6.283, 1.078, 8.868], [0.777, 1.049, 6.833], [5.58, 9.891, 12.788], [5.702, 6.305, 5.824], [0.497, 0.423, 11.37], [5.18, 6.684, 10.28], [7.134, 6.383, 6.696], [0.248, 9.505, 12.114], [3.78, 4.45, 5.569], [2.109, 9.531, 5.708], [1.842, 8.138, 6.55], [5.511, 2.351, 8.222], [7.057, 9.304, 13.166], [2.535, 3.349, 7.522], [4.111, 5.93, 6.22], [8.106, 3.748, 10.735], [6.579, 3.515, 8.0], [8.303, 3.305, 16.958], [0.516, 1.457, 10.151], [2.774, 6.901, 11.198], [10.037, 10.346, 17.001], [8.581, 8.61, 10.213], [4.159, 5.885, 7.843], [8.142, 3.76, 7.722], [2.794, 3.078, 9.092], [4.196, 0.241, 15.444], [2.573, 5.286, 11.334], [0.18, 3.702, 12.073], [8.94, 2.442, 7.121], [2.239, 0.499, 6.406], [9.228, 8.556, 7.064], [8.087, 7.658, 6.294], [5.133, 6.892, 8.687], [8.111, 5.044, 6.696], [3.501, 2.99, 6.258], [4.367, 2.756, 9.291], [4.866, 2.257, 6.748], [0.13, 2.924, 10.656], [2.849, 6.98, 5.901], [6.876, 4.789, 10.863], [3.508, 9.333, 8.582], [3.264, 0.193, 7.688], [6.653, 6.576, 8.238], [2.259, 8.384, 8.118], [7.66, 7.405, 10.808], [1.1, 5.045, 12.016], [6.835, 8.294, 18.78], [3.095, 8.472, 11.522], [0.204, 7.961, 6.606], [2.497, 4.444, 9.936], [7.626, 2.193, 10.821], [6.166, 6.38, 12.757], [4.437, 8.754, 12.411], [2.91, 1.223, 15.176], [8.663, 4.085, 9.232], [6.871, 0.81, 10.391], [3.301, 9.409, 10.19], [9.062, 4.078, 12.065], [6.516, 6.326, 11.155], [1.99, 1.745, 9.548], [0.361, 10.22, 18.453], [9.102, 10.183, 6.811], [2.8, 1.732, 5.476], [9.939, 0.973, 9.04], [10.275, 8.153, 24.098], [1.873, 6.829, 17.221], [5.053, 10.184, 20.969], [6.774, 2.905, 24.1], [4.828, 2.789, 20.327], [1.528, 4.198, 24.472], [3.275, 1.43, 22.711], [9.914, 8.961, 16.14], [10.273, 9.404, 22.514], [3.275, 2.904, 24.098], [4.783, 1.894, 18.312], [10.276, 9.233, 20.318], [10.204, 2.365, 18.889], [8.272, 6.827, 19.293], [8.525, 1.759, 24.524], [3.275, 6.681, 22.712], [6.776, 6.68, 22.712], [8.523, 9.448, 24.472], [8.525, 5.568, 23.0], [8.677, 0.241, 20.546], [10.276, 6.682, 22.708], [1.524, 1.757, 24.522], [1.515, 1.49, 19.199], [8.304, 2.994, 20.428], [3.78, 4.632, 12.21], [10.178, 3.902, 20.374], [3.275, 8.154, 24.099], [5.024, 1.758, 24.524], [1.445, 0.161, 20.802], [9.742, 3.612, 14.896], [10.274, 1.431, 22.712], [4.106, 8.348, 18.886], [2.924, 2.922, 18.489], [5.025, 7.008, 24.524], [6.599, 4.792, 17.252], [6.774, 9.403, 22.516], [10.274, 4.155, 22.518], [1.505, 2.856, 20.675], [6.916, 9.651, 20.299], [8.169, 1.819, 18.706], [6.776, 8.153, 24.099], [6.465, 0.7, 19.057], [10.133, 7.642, 18.97], [5.02, 4.198, 24.473], [8.521, 4.2, 24.474], [5.105, 0.896, 16.616], [6.775, 1.431, 22.712], [4.806, 3.7, 16.799], [8.527, 7.007, 24.524], [5.025, 0.317, 22.999], [1.475, 3.928, 16.293], [1.432, 5.375, 20.872], [3.274, 4.154, 22.514], [3.23, 4.069, 20.395], [6.474, 4.036, 20.451], [1.523, 0.318, 22.997], [3.922, 9.195, 15.962], [5.024, 5.568, 23.0], [5.024, 9.448, 24.472], [8.523, 0.319, 22.999], [6.774, 4.153, 22.516], [3.121, 5.457, 18.888], [3.305, 9.469, 20.273], [1.523, 9.448, 24.47], [10.469, 6.31, 15.278], [8.688, 5.473, 20.813], [3.275, 9.402, 22.515], [10.275, 2.904, 24.1], [1.391, 6.599, 19.22], [1.524, 5.568, 23.0], [1.523, 7.008, 24.524], [4.899, 5.259, 20.988], [1.772, 8.929, 12.384], [8.584, 0.401, 17.361], [7.846, 2.868, 14.823], [1.647, 8.173, 20.424], [3.229, 4.92, 16.945], [9.951, 4.862, 16.623], [1.635, 7.479, 15.315], [8.371, 8.43, 14.588], [8.386, 5.994, 17.312], [5.022, 0.236, 14.041], [6.895, 8.648, 15.945], [9.939, 9.622, 13.509], [5.142, 6.282, 16.877], [3.323, 0.485, 18.935], [0.058, 5.012, 18.654], [6.656, 5.542, 19.128], [8.477, 8.263, 20.73], [5.305, 8.234, 17.253], [5.158, 4.882, 13.744], [2.98, 5.963, 15.056], [7.104, 4.729, 15.194], [1.252, 2.32, 15.06], [0.308, 0.996, 16.145], [0.844, 2.702, 13.152]]}, "structure_after_r2SCAN": {"cell_angstrom": [10.5, 10.5, 30.0], "elements": "O O Si O O O O O O O Si O O O Si Si O O Si Si O O Si Si O O Si O Si Si O Si Si Si Si Si O Si Si O Si O Si O O O O O Si O O O O O O Si O O O O O O O Si O O Si O O O O O Hf O O Hf O O O O O Hf Hf Hf O Hf O O O O Hf O O O Hf O O Hf Hf O O O O O O O Hf O O O Hf Hf Hf O O O O O O O O Hf O O O Hf Hf Hf O Hf O Hf O O Hf O O O O Hf Hf Hf O O O O Po O Zr Zr Po Po O O O O O O O O O Zr Po O O Zr O O", "tags": "010111010010110100001001011111000111000000000101000011110111110111111000211212212211112222212211112211211212211121122121221121121222211211221221111111111111111111111111", "positions_angstrom": [[8.918, 8.432, 8.654], [5.972, 3.538, 13.439], [9.775, 1.052, 7.42], [7.79, 10.073, 10.399], [9.946, 8.649, 11.018], [5.633, 0.542, 11.484], [4.837, 8.443, 8.252], [5.945, 3.985, 18.42], [6.283, 1.078, 8.868], [0.777, 1.049, 6.833], [5.33, 10.214, 12.861], [5.702, 6.305, 5.824], [0.395, 0.529, 11.458], [5.146, 6.772, 10.276], [7.134, 6.383, 6.696], [0.202, 9.554, 12.128], [3.78, 4.45, 5.569], [2.109, 9.531, 5.708], [1.842, 8.138, 6.55], [5.511, 2.351, 8.222], [6.789, 9.749, 13.436], [2.535, 3.349, 7.522], [4.111, 5.93, 6.22], [7.973, 3.82, 10.681], [6.579, 3.515, 8.0], [7.871, 4.303, 17.077], [0.472, 1.504, 10.181], [2.768, 7.003, 11.139], [9.404, 11.253, 16.921], [8.556, 8.657, 10.204], [4.159, 5.885, 7.843], [8.142, 3.76, 7.722], [2.794, 3.078, 9.092], [3.797, 0.983, 15.337], [2.474, 5.397, 11.209], [0.017, 3.935, 11.907], [8.94, 2.442, 7.121], [2.239, 0.499, 6.406], [9.228, 8.556, 7.064], [8.087, 7.658, 6.294], [5.133, 6.892, 8.687], [8.111, 5.044, 6.696], [3.501, 2.99, 6.258], [4.367, 2.756, 9.291], [4.866, 2.257, 6.748], [0.059, 2.988, 10.615], [2.849, 6.98, 5.901], [6.731, 4.845, 10.788], [3.508, 9.333, 8.582], [3.264, 0.193, 7.688], [6.653, 6.576, 8.238], [2.259, 8.384, 8.118], [7.659, 7.44, 10.814], [0.952, 5.25, 11.78], [6.046, 9.146, 18.814], [3.082, 8.563, 11.512], [0.204, 7.961, 6.606], [2.474, 4.491, 9.853], [7.544, 2.258, 10.835], [6.07, 6.501, 12.71], [4.353, 8.929, 12.474], [2.564, 2.028, 15.074], [8.663, 4.085, 9.232], [6.811, 0.856, 10.414], [3.305, 9.476, 10.177], [8.927, 4.29, 11.928], [6.477, 6.397, 11.139], [1.967, 1.779, 9.605], [-0.364, 11.19, 18.406], [9.102, 10.183, 6.811], [2.8, 1.732, 5.476], [9.939, 0.973, 9.04], [9.678, 9.21, 23.959], [1.352, 7.642, 17.005], [4.43, 11.139, 20.807], [6.178, 3.962, 23.961], [4.241, 3.738, 20.183], [0.931, 5.255, 24.333], [2.678, 2.487, 22.572], [9.102, 9.815, 16.221], [9.676, 10.461, 22.375], [2.678, 3.961, 23.959], [4.244, 2.763, 18.121], [9.699, 10.18, 20.219], [9.663, 3.362, 18.808], [7.735, 7.8, 19.127], [7.928, 2.816, 24.385], [2.678, 7.738, 22.573], [6.179, 7.737, 22.573], [7.926, 10.505, 24.333], [7.928, 6.625, 22.86], [8.054, 1.265, 20.411], [9.679, 7.739, 22.569], [0.927, 2.814, 24.383], [0.953, 2.482, 19.068], [7.751, 4.053, 20.338], [3.588, 4.698, 12.157], [9.654, 4.964, 20.247], [2.678, 9.211, 23.96], [4.428, 2.815, 24.385], [0.878, 1.172, 20.663], [9.3, 4.135, 14.933], [9.678, 2.488, 22.573], [3.113, 9.034, 18.855], [2.38, 3.818, 18.313], [4.429, 8.065, 24.385], [6.062, 5.646, 17.132], [6.177, 10.46, 22.377], [9.677, 5.212, 22.379], [0.961, 3.854, 20.538], [6.291, 10.6, 20.202], [7.635, 2.741, 18.758], [6.179, 9.21, 23.96], [5.906, 1.59, 18.909], [9.621, 8.588, 18.859], [4.424, 5.256, 24.334], [7.925, 5.257, 24.335], [4.729, 1.739, 16.441], [6.178, 2.488, 22.573], [4.289, 4.497, 16.65], [7.93, 8.064, 24.385], [4.428, 1.374, 22.86], [0.915, 4.714, 16.244], [0.875, 6.41, 20.713], [2.678, 5.211, 22.375], [2.67, 5.032, 20.277], [5.866, 4.989, 20.329], [0.927, 1.375, 22.858], [3.38, 10.035, 16.0], [4.428, 6.625, 22.861], [4.427, 10.505, 24.333], [7.927, 1.376, 22.86], [6.178, 5.21, 22.377], [2.563, 6.325, 18.742], [2.651, 10.444, 20.183], [0.926, 10.505, 24.331], [9.926, 7.038, 15.159], [8.192, 6.541, 20.66], [2.678, 10.459, 22.376], [9.678, 3.961, 23.961], [0.99, 7.676, 19.06], [0.927, 6.625, 22.861], [0.927, 8.065, 24.385], [4.335, 6.253, 20.829], [1.749, 9.004, 12.345], [8.041, 1.607, 17.076], [7.433, 3.386, 15.108], [0.995, 9.173, 20.426], [2.667, 5.715, 16.825], [9.477, 5.641, 16.57], [1.121, 8.134, 15.029], [7.772, 8.775, 15.007], [7.828, 7.003, 17.049], [4.555, 0.669, 13.924], [6.201, 9.228, 16.086], [10.034, 9.411, 13.579], [4.51, 7.045, 16.801], [2.741, 1.374, 18.752], [-0.445, 6.029, 18.511], [6.198, 6.426, 18.977], [7.89, 9.266, 20.545], [4.542, 8.962, 17.311], [4.853, 5.159, 13.679], [2.42, 6.567, 14.852], [6.671, 5.316, 15.158], [0.843, 3.033, 15.054], [-0.054, 1.609, 16.036], [0.541, 3.07, 13.144]]}, "run_times": ["melt and quench of 2 cells with the learned potential PET-MAD, 64 runs (168 atoms): 2,238 to 5,325 s each on 4 vCPUs (AMD EPYC, Intel Xeon).", "r²SCAN relaxation, 127 runs (168 atoms): 553 to 5,381 s each on 16 vCPUs (AMD EPYC, Intel Xeon).", "HSE06 single point, 4 runs (168 atoms): 785 to 1,457 s each on 16 vCPUs (AMD EPYC, Intel Xeon)."]}